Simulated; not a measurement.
{"formula": "ZnF2", "space_group": "P4_2/mnm", "property": "electric field gradients and quadrupole couplings", "method": {"name": "r²SCAN", "program": "dft", "known_error": "In our tests on 74 crystals, 83 quadrupole couplings of various elements lay typically 10% from the measured ones, and within 25% four times in five, though small ones can be far off."}, "notes": ["The gradients are for atoms at rest. Vzz is the tensor's principal value of largest size. A coupling is the size of eQVzz/h, for the isotope's tabulated quadrupole moment Q (Stone, IAEA, INDC(NDS)-0833, 2021).", "The remaining notes are on the crystal's structure and ground state.", "The gap of a halide in r²SCAN is typically 25 to 35% too narrow, by our tests."], "structure": {"cell": {"a": 4.703, "c": 3.127}, "sites": [["Zn", "2a", 0, 0, 0], ["F", "4f", 0.3032, 0.3032, 0]], "relaxed_in": "r²SCAN", "starting_structure": "a calculated one from the Open Quantum Materials Database"}, "values": {"sites": {"Zn": {"Vzz_1e21_V_per_m2": 2.06, "asymmetry": 0.07, "Vzz_axis": "at right angles to c", "isotope": "67Zn", "quadrupole_coupling_size_MHz": 6.08, "highest_NQR_line_MHz": 1.82}, "F": {"Vzz_1e21_V_per_m2": -8.38, "asymmetry": 0.4}}}, "ground_state": {"method": "r²SCAN", "program": "dft", "energy_above_hull_meV_per_atom": 0, "magnetic_order": "none"}, "notes_on_the_results": {"notes": ["Among the atoms of Zn, Vzz lies along 2 different directions.", "The remaining notes are on the crystal's structure and ground state.", "The crystal's relaxation began in space group Pnnm with 6 atoms in the primitive cell, and ended within 0.03 Å of the higher symmetry of space group P4_2/mnm."]}, "run_times": {"this_property": ["r²SCAN single point with electric field gradients (6 atoms, 512 k-points): 5 s on 4 vCPUs (AMD EPYC)."]}}